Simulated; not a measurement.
{"formula": "Cs2PtC2", "space_group": "P-3m1", "property": "point defect", "of": {"defect": "Cs vacancy"}, "method": {"name": "r²SCAN supercell at one k-point, searched from several starting structures in PBEsol, corrected for its size, and set against HSE06's band edges", "program": "VASP 6.6.1, with our DFT code for the band edges and the permittivity, and pydefect 0.10.1 for the correction"}, "notes": ["Charges from +3 to −1 were calculated, in a supercell of 50 atoms whose images lie 11.4 Å apart. There, at one mean-value k-point, away from Γ, VASP relaxed eight defect structures with PBEsol, and then, with r²SCAN, the best at each charge that the defect held. A relaxation stops, often at its first step in the second functional, once it is predicted to gain under 4 meV more in the first or 8 meV in the second, and that gain is counted. One that runs out of steps may have up to 50 meV left. The size correction (after Kumagai and Oba) uses a static permittivity of 7 to 27 by axis.", "This method can miss carriers that trap themselves on low-spin Co in its oxides, so it may miss one on Pt here, and a shallow level may in truth be deep.", "The remaining notes are on the crystal's structure and ground state.", "In an intermetallic compound, boride, carbide or silicide of a transition metal, the gap in r²SCAN can be too wide as well as too narrow.", "With spin–orbit coupling a gap in r²SCAN is usually too narrow, so it needn't be nearer the real one than the gap without."], "structure": {"cell": {"a": 5.69, "c": 5.216}, "sites": [["Cs", "2d", "1/3", "2/3", 0.2757], ["Pt", "1a", 0, 0, 0], ["C", "2c", 0, 0, 0.3786]], "relaxed_in": "r²SCAN", "starting_structure": "a measured one from the Crystallography Open Database"}, "values": {"host_band_gap_eV": 1.93, "stable_charges": [0, -1], "transition_levels": [{"charges": "0/-1", "above_valence_band_eV": 0.05, "below_conduction_band_eV": 1.88, "kind": "shallow acceptor"}], "formation_energy_with_fermi_level_at_valence_band_top_eV": {"0": 2.09, "-1": 2.14}, "formation_energy_with_fermi_level_in_mid_gap_eV": 1.17, "growth_for_these_energies": {"favours_the_defect": "most", "chemical_potentials_from_elements_at_0_K_eV": {"Cs": -0.24}, "in_equilibrium_with": ["solid Cs₂Pt₃ from Alexandria", "solid CsC₈ (structure by analogy)"]}, "opposite_growth": {"chemical_potentials_from_elements_at_0_K_eV": {"Cs": 0.0}, "in_equilibrium_with": ["elemental Cs"], "adds_to_formation_energy_eV": 0.24}}, "ground_state": {"method": "r²SCAN", "program": "our DFT code", "energy_above_hull_meV_per_atom": 0, "magnetic_order": "none"}, "notes_on_the_results": {"notes": ["Aligned by the mean electrostatic potential, HSE06's valence-band top lies 0.42 eV below r²SCAN's, and its conduction-band bottom 0.17 eV above r²SCAN's, whose gap is 1.34 eV with the supercell's settings. These values leave out spin–orbit coupling, which narrows the ground state's gap by 0.41 eV. Unless it is said below, a deep level stays put while those edges move, so its depth changes by that edge's shift.", "The level (0/−1) is shallow: no deeper state of its hole was found by a search that began in PBEsol, and a hydrogen-like model with a calculated band mass of 0.44 free-electron masses binds it by roughly 0.051 eV.", "At a charge of −1, its 6 nearest C (at first 3.33 to 3.75 Å away) move about 0.1 Å outwards, its 3 nearest Pt (at first 3.59 Å away) move about 0.1 Å outwards, and its 3 nearest Cs (at first 4.03 Å away) move about 0.35 Å inwards."], "on_the_method": {"known_error": "This sort of defect wasn't checked systematically, but donors' levels deeper than 0.1 eV were 0.4 eV from measured ones on average, and anion vacancies' 0.6 eV; formation energies were 0.5 eV off for Schottky and Frenkel pairs, nearly all in halides, and a like calculation of neutral oxygen vacancies was 0.8 eV off."}}, "run_times": {"this_property": ["Our DFT code, r²SCAN single point, 2 runs (5 atoms): 7 s (80 k-points) and 7 s (336 k-points) on 4 vCPUs (AMD EPYC).", "Our DFT code, HSE06 single point with band energies (5 atoms, 5×5×5 k-mesh, bands at 8 k-points): 74 s on 16 vCPUs (Intel Xeon).", "Our DFT code, r²SCAN single point with band energies (5 atoms, 150 k-points, bands at 4 k-points): 7 s on 4 vCPUs (Intel Xeon).", "Our DFT code, r²SCAN DFPT Γ-point phonons, permittivity and Born charges with their ground state (5 atoms, 180 k-points, 9×9×9 k-mesh for the density and further k-points of its own for the field's response): 30 s on 16 vCPUs (AMD EPYC).", "Our DFT code, r²SCAN DFPT Γ-point phonons with their ground state (5 atoms, 750 k-points): 24 s on 16 vCPUs (AMD EPYC).", "pydefect, finite-size charge corrections, 8 runs: 2 to 3 s each on 4 vCPUs (AMD EPYC), summing to 18 s.", "Its runs, timed or not, include those on the perfect crystal, and any on an element, but not those behind its hull of competing phases."]}}